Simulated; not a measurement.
{"formula": "TaMnCo4", "space_group": "F-43m", "property": "magnetic ground state among collinear orders", "method": {"name": "r²SCAN", "program": "dft", "known_error": "On metals of V to Ni other than oxides and halides in our tests, it told rightly whether a magnet has a net moment or is an antiferromagnet in 82 of 96, made strong magnets' net moments 14% too large on average, and gave moments to 13 of 22 that have no magnetic order. Its competing phases and elements may have used one too. Put on one zero, their energies agreed within 0.13 meV per atom in nine of ten, but about one magnetic run in fifty ended in another state."}, "notes": ["The moments are spins alone, and a site's is that within a sphere whose radius is about 0.4 of its atom's shortest bond.", "The values with spin–orbit coupling rest on a further run, with no atom moved and the spins started along c. All the others leave it out.", "Moments that are too large can reverse the polarisation's sign, as they do in iron.", "r²SCAN puts the magnetic metals Cr, Fe and Co too low in energy beside many of their compounds, so one that has been made can seem unstable, most of all where that element is among its competing phases.", "In our tests r²SCAN made most magnetic metals' net moments too large, a few by over half. A weak moment can be several times too large, and even a large one may not be real."], "caution": "Some of these results are doubtful; see the notes after them.", "structure": {"cell": {"a": 6.657}, "sites": [["Ta", "4a", 0, 0, 0], ["Mn", "4c", 0.25, 0.25, 0.25], ["Co", "16e", 0.6246, 0.6246, 0.6246]], "relaxed_in": "r²SCAN", "starting_structure": "a calculated one from the Alexandria database"}, "values": {"magnetic_order": "ferromagnetic", "kind_of_order_is_decided_in_this_method": true, "net_moment_μB_per_formula_unit": 9.29, "magnetisation_T": 1.47, "site_moments_μB": {"Ta": -0.44, "Mn": 3.61, "Co": 1.7}, "spin_polarisation_at_fermi_level_percent": -38, "with_spin_orbit": {"sizes_of_spin_moments_μB": {"Ta": 0.46, "Mn": 3.59, "Co": 1.67}, "net_spin_moment_μB_per_formula_unit": 9.11}, "without_it_on_the_same_k_points": {"sizes_of_spin_moments_μB": {"Ta": 0.46, "Mn": 3.59, "Co": 1.67}, "net_spin_moment_μB_per_formula_unit": 9.1}, "list_of_orders": [{"order": "parallel spins", "energy_meV_per_magnetic_atom": 0}, {"order": "spins opposed in 1/4 of the Co–Co pairs at 2.35 Å and 1/4 of the Co–Mn pairs at 2.76 Å", "energy_meV_per_magnetic_atom": 100}, {"order": "spins opposed in 1/3 of the Co–Co pairs at 2.35 Å and 1/3 of the Co–Mn pairs at 2.76 Å", "energy_meV_per_magnetic_atom": 144}]}, "ground_state": {"method": "r²SCAN", "program": "dft", "energy_above_hull_meV_per_atom": 36}, "notes_on_the_results": {"notes": ["By their coarse meshes of k-points, the list's energies can be several meV off.", "The polarisation is averaged over about 0.1 eV, and is negative since it favours the minority spin.", "The opposed moments on Ta are too small to count in the order's name, and over 0.5 μB they would make it ferrimagnetic.", "This is the lowest state found from 11 collinear starts. The list's distances and energies, per Mn or Co atom, are from rougher runs with fewer k-points, on the structure relaxed from parallel spins. With the two compared states relaxed and with the full k-points, the best other state lies 81 meV per Mn or Co atom higher. The list leaves out further states, from +154 up."]}}